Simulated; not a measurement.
{"formula": "Ca2RhIrSi2", "space_group": "Ibam", "property": "Mössbauer parameters", "of": {"nucleus": "193Ir"}, "method": {"name": "r²SCAN", "program": "dft", "known_error": "These runs use's own PAW data, which differ from the ground state's."}, "notes": ["Spin–orbit coupling is left out, which can move the gradients at and beside Ir. In our tests it moved some heavy elements' by next to nothing, and Bi's in Bi₂Se₃ by over half."], "structure": {"cell": {"a": 5.814, "b": 13.91, "c": 5.813}, "sites": [["Ca", "8j", 0.2473, 0.1652, 0], ["Rh", "4a", 0, 0, 0.25], ["Ir", "4b", 0.5, 0, 0.25], ["Si", "8j", 0.2477, 0.408, 0]], "relaxed_in": "r²SCAN", "starting_structure": "a calculated one from the Alexandria database"}, "values": {"sites": {"Ir": {"isomer_shift_mm_per_s": 0.18, "quadrupole_splitting_mm_per_s": 0.91, "Vzz_1e21_V_per_m2": 5.76, "asymmetry": 0.37, "Vzz_axis": "along b"}}}, "ground_state": {"method": "r²SCAN", "program": "dft", "energy_above_hull_meV_per_atom": 25, "magnetic_order": "none"}, "notes_on_the_results": {"notes": ["The parameters are for atoms at rest. Velocities are for the γ ray of 73 keV. The splitting has the sign of eQVzz, for the ground level's tabulated quadrupole moment Q of +751 mb (Stone, IAEA, INDC(NDS)-0833, 2021).", "By Löwdin's projections in the DFT code, Ir's d orbitals hold 8.10 electrons, and dxy + dx²−y² − (dxz + dyz)/2 − dz² is −0.17, with z along the axis of Vzz. These counts move charge from anions to cations, so they compare only between sites with like neighbours, and to about 0.03 electron. A positive imbalance makes Vzz more positive, but uneven p orbitals, which aren't counted, often outweigh it.", "The isomer shift is against Ir metal, from the density at the nucleus by a straight line that is fitted to the measured shifts of 7 sites. So few sites make the known error itself unsure, and five of them are complex ions, which we calculated in salts of our own choice."]}, "run_times": {"this_property": ["r²SCAN single point with electric field gradients (12 atoms, 864 k-points): 2.5 min on 4 vCPUs (Intel Xeon).", "r²SCAN single point with electric field gradients on a coarser k-mesh as a check (12 atoms, 432 k-points): 61 s on 4 vCPUs (Intel Xeon).", "r²SCAN single point (12 atoms, 432 k-points): 11 s on 16 vCPUs (AMD EPYC).", "Together these used 17 vCPU-minutes."]}}